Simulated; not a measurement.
{"formula": "PbSe", "space_group": "Fm-3m", "property": "a dopant's or impurity's charge states, levels and formation energy", "of": {"defect": "Li on Pb's site"}, "series": ["Guests on Pb's site in PbSe (Fm-3m)", "Li on Pb's site in different crystals"], "results": {"r²SCAN+rVV10": {"method": {"name": "r²SCAN+rVV10 supercell at one k-point, searched from several starting structures in PBEsol, corrected for its size, and set against HSE06's band edges, with the energies of the states that are stable or nearly so from a larger supercell of 128 atoms at four k-points", "program": "VASP 6.6.1 for the supercells and the alignment of the band edges, and our DFT code for the host's permittivities, gap in HSE06 and competing phases, with our own scripts for the search, the relaxations and the size correction", "known_error": "As it's run here, 23 levels of single acceptors were 0.20 eV from measured ones on average, or 48% of their mean depth, and mostly too deep. It gave no value for 1 more, which may be the harder ones. For impurities of all sorts it missed our pass mark in Ge, since it lacked over a fifth of the levels and it often mistook the change from one guest to another: 29 levels were 24% of the gap off on average, and mostly too high. The tests of the method as it's run here weren't blind: the calculation, and our rules for which values count, were refined after results on those cases had been seen, though nothing was fitted to them. With earlier builds and no larger supercell, a blind test missed our pass mark on 15 acceptors, whose depths were 0.20 eV from measured ones on average (75% of the mean depth), and mostly too large. Formation energies were checked only for 8 interstitial 3d metals in Si, and were 0.43 eV (16%) from measured ones on average, and mostly too low.", "formation_energies": "They are VASP's, all raised by 0.01 eV, which is our DFT code's difference from it on single points at a charge of −1, each with its own elements. That is because VASP's PAW files here are lighter."}, "values": {"host_band_gap_in_HSE06_eV": 0.72, "stable_charges": [0, -1], "transition_levels": [{"charges": "0/-1", "rests_on": "a hydrogen-like model with r²SCAN's band mass", "above_valence_band_eV": 0.0, "below_conduction_band_eV": 0.72, "kind": "shallow acceptor"}], "formation_energy_with_fermi_level_at_valence_band_top_eV": {"0": 0.28, "-1": 0.28}, "formation_energy_with_fermi_level_in_mid_gap_eV": -0.08, "growth_for_these_energies": {"favours_the_defect": "most", "chemical_potentials_from_elements_at_0_K_eV": {"Li": -2.13, "Pb": -1.33}, "in_equilibrium_with": ["elemental Se", "solid Li₂Se from the Materials Project"]}}, "bader_charges": {"method": "Bader's partition of r²SCAN+rVV10's density in our DFT code, on VASP's structures and spins, in units of e. They are usually much smaller than formal charges.", "by_the_cell's_charge": {"−1": {"guest": 0.91, "atom_that_it_replaces": 0.96, "nearest_neighbours": [{"element": "Se", "count": 6, "mean_charge": -1.02, "in_the_perfect_crystal": -0.96}]}}}, "second_code": {"method": "Our DFT code repeated the stable states in r²SCAN+rVV10 as single points on VASP's structures and spins, with its own PAW files and its own energies of the elements. It then searched each for a lower electronic state, with the spin free and the atoms held. The structures, the band edges, any change in a larger supercell and any hydrogen-like estimate are taken from the first calculation, so those aren't checked.", "formation_energy_from_the_elements_in_mid_gap": {"VASP_eV": -0.89, "dft_eV": -0.88, "difference_as_percent": 0.8}, "search_by_charge": {"−1": "It found no state more than 0.05 eV lower."}}}, "HSE06": {"method": {"name": "HSE06 supercell at one k-point, with the atoms relaxed from where r²SCAN+rVV10 left them after a search in PBEsol, and corrected for its size, with r²SCAN+rVV10's changes of energy in a larger supercell of 128 atoms at four k-points", "program": "Our DFT code, after the semilocal runs in VASP 6.6.1, with our own scripts for the search, the relaxations and the size correction", "known_error": "As it's run here, 22 levels of single acceptors were 0.12 eV from measured ones on average, or 29% of their mean depth. It gave no value for 2 more, which may be the harder ones. For impurities of all sorts it missed our pass mark in Ge, since it lacked over a fifth of the levels and it often mistook the change from one guest to another: 30 levels were 24% of the gap off on average, and mostly too high. The tests of the method as it's run here weren't blind: the calculation, and our rules for which values count, were refined after results on those cases had been seen, though nothing was fitted to them."}, "values": {"host_band_gap_eV": 0.72, "stable_charges": [0, -1], "transition_levels": [{"charges": "0/-1", "rests_on": "a hydrogen-like model with r²SCAN's band mass", "above_valence_band_eV": 0.0, "below_conduction_band_eV": 0.72, "kind": "shallow acceptor"}]}, "second_code": {"method": "For a random sample, VASP repeated this study in HSE06 with its own PAW files, from the same structures of r²SCAN's, which it relaxed. It shares the host's gap, the step from the supercell's k-point to the valence-band top, the permittivity and r²SCAN's changes in a larger supercell. It tried only the spins that r²SCAN had, and made no search for a lower state.", "formation_energy_from_the_elements_in_mid_gap": {"dft_eV": -0.95, "VASP_eV": -0.91, "difference_as_percent": 4.1}, "result": "Neither code has a settled deep level."}}, "DD-RSH-CAM": {"method": {"name": "DD-RSH-CAM supercell at one k-point, with the atoms relaxed from where r²SCAN+rVV10 left them after a search in PBEsol, and corrected for its size, with r²SCAN+rVV10's changes of energy in a larger supercell of 128 atoms at four k-points", "program": "Our DFT code, after the semilocal runs in VASP 6.6.1, with our own scripts for the search, the relaxations and the size correction", "known_error": "As it's run here, 20 levels of single acceptors were 0.53 eV from measured ones on average, or 122% of their mean depth, and mostly too deep. We count that as a miss. It gave no value for 4 more, which may be the harder ones. For impurities of all sorts it missed our pass mark in Ge, since it lacked over a fifth of the levels and it often mistook the change from one guest to another: 30 levels were 23% of the gap off on average, and mostly too high. The tests of the method as it's run here weren't blind: the calculation, and our rules for which values count, were refined after results on those cases had been seen, though nothing was fitted to them."}, "values": {"host_band_gap_eV": 0.54, "stable_charges": [0, -1], "transition_levels": [{"charges": "0/-1", "rests_on": "a hydrogen-like model with r²SCAN's band mass", "above_valence_band_eV": 0.0, "below_conduction_band_eV": 0.54, "kind": "shallow acceptor"}]}, "second_code": {"method": "For a random sample, VASP repeated this study in DD-RSH-CAM with its own PAW files, from the same structures of r²SCAN's, which it relaxed. It shares the host's gap, the step from the supercell's k-point to the valence-band top, the permittivity and r²SCAN's changes in a larger supercell. It tried only the spins that r²SCAN had, and made no search for a lower state.", "result": "Neither code has a settled deep level."}}}, "agreement": "The functionals r²SCAN+rVV10, HSE06 and DD-RSH-CAM agree that this defect can turn negative (an acceptor level), and that it is stable at a charge of 0 and −1. A level counts here however deep it is, and needn't dope the crystal. The one level that can be compared is (0/−1): r²SCAN+rVV10, HSE06 and DD-RSH-CAM make it shallow by the same hydrogen-like model, and differ by under 1% of the gap. These results aren't independent: the hybrids start from r²SCAN+rVV10's structures and spins, or from each other's, and try no other charge, and r²SCAN+rVV10 takes HSE06's band edges.", "formation_energy_from_the_elements_in_mid_gap": {"about": "The guest comes from its element at 0 K, and any atom that it replaces returns to its own, so no compound limits their chemical potentials. The Fermi level is in the middle of HSE06's gap, and each method has its own lowest charge there. The elements have r²SCAN's structures and magnetic orders in each method, but for weak moments and moves worth under 0.05 eV, and any change that r²SCAN found in a larger supercell is added in each. Unless it's noted otherwise, the r²SCAN and rev-vdW-DF2 values are VASP's, shifted by our DFT code's difference from it on single points in r²SCAN. The HSE06 value comes from the same code and supercells as its levels, with no dispersion forces. The rev-vdW-DF2 value comes from single points in VASP on r²SCAN's structures and spins, at each charge within 0.5 eV of the lowest in r²SCAN. HSE06's and rev-vdW-DF2's formation energies haven't been checked against measurements.", "r²SCAN+rVV10": {"program": "VASP, shifted towards our DFT code", "charge": -1, "energy_eV": -0.88}, "HSE06": {"program": "our DFT code", "charge": -1, "energy_eV": -0.95, "by_charge_with_fermi_level_at_valence_band_top_eV": {"−1": -0.59}}, "rev-vdW-DF2": {"program": "VASP, shifted towards our DFT code", "charge": -1, "energy_eV": -0.91}, "agreement": {"on_the_sign": "they agree", "spread_eV": 0.07, "spread_as_percent_of_the_mean_size": 8}}, "explaining_quantities": {"about": "These are for the first supercell, and the charges that came out stable, except those whose energy is only an estimate. Each functional relaxes from the last one's structure, and stops once it's predicted to gain under 8 meV more (16 in r²SCAN, after its first step), so distances may be a few hundredths of an Å off its own minimum, or still the last one's. One k-point can split bonds that should be equal, by as much as 6% for a soft centre in a narrow gap, and so a splitting of that size doesn't show a real distortion. A guest's move off its site may be false too. Orbitals are Kohn–Sham ones at the supercell's one k-point, which misses the band edges, and count from that functional's own valence-band top with no correction for the cell's charge, so they aren't transition levels. The nearest atoms needn't all be bonded.", "host_band_edges_on_r²SCAN+rVV10's_structure_with_the_mean_potentials_aligned": {"r²SCAN+rVV10": {"valence_band_top_eV": 0.0, "conduction_band_bottom_eV": 0.57}, "HSE06": {"valence_band_top_eV": -0.12, "conduction_band_bottom_eV": 0.6}}, "host_static_permittivity_in_r²SCAN_principal_values": [215.4, 215.4, 215.4], "r²SCAN+rVV10": {"moments_and_shares": "within VASP's atomic spheres", "nearest_atoms_of_the_replaced_atom_Å": {"Se": [3.07, 3.07, 3.07, 3.07, 3.07, 3.07]}, "by_charge": {"-1": {"nearest_atoms_Å": {"Se": [2.93, 2.96, 2.98, 3.0, 3.02, 3.02]}, "guest_off_its_site_Å": 0.04, "largest_move_of_a_host_atom_Å": 0.1, "the_cell's_moment_μB": 0, "highest_filled_orbital": {"eV": -0.34, "percent_on_the_guest": 0}, "lowest_empty_orbital": {"eV": 0.92, "percent_on_the_guest": 0}}}}, "HSE06": {"moments_and_shares": "Hirshfeld's and Voronoi's, in our DFT code", "nearest_atoms_of_the_replaced_atom_Å": {"Se": [3.07, 3.07, 3.07, 3.07, 3.07, 3.07]}, "by_charge": {"-1": {"nearest_atoms_Å": {"Se": [2.94, 2.97, 2.99, 3.02, 3.04, 3.04]}, "guest_off_its_site_Å": 0.05, "largest_move_of_a_host_atom_Å": 0.09, "the_cell's_moment_μB": 0, "highest_filled_orbital": {"eV": -0.39, "percent_on_the_guest": 0}, "lowest_empty_orbital": {"eV": 1.1, "percent_on_the_guest": 0}}}}, "DD-RSH-CAM": {"moments_and_shares": "Hirshfeld's and Voronoi's, in our DFT code", "nearest_atoms_of_the_replaced_atom_Å": {"Se": [3.07, 3.07, 3.07, 3.07, 3.07, 3.07]}, "by_charge": {"-1": {"nearest_atoms_Å": {"Se": [2.93, 2.96, 2.99, 3.01, 3.03, 3.03]}, "guest_off_its_site_Å": 0.05, "largest_move_of_a_host_atom_Å": 0.1, "the_cell's_moment_μB": 0, "highest_filled_orbital": {"eV": -0.41, "percent_on_the_guest": 0}, "lowest_empty_orbital": {"eV": 0.92, "percent_on_the_guest": 0}}}}}, "structure": {"host": {"relaxed_in": "r²SCAN+rVV10", "relaxed_by": "our DFT code", "cell": {"a": 6.141}, "sites": [["Pb", "4a", 0, 0, 0], ["Se", "4b", 0.5, 0.5, 0.5]], "starting_structure": "a measured one from the Crystallography Open Database"}, "defect_in_r²SCAN+rVV10": {"supercell_vectors_Å": [[9.211, 0.0, -9.211], [0.0, 9.211, -9.211], [9.211, 9.211, 0.0]], "the_16_nearest_atoms_from_the_guest_by_charge_Å": {"-1": [["Se", -0.01, 2.93, -0.03], ["Se", -0.01, -0.04, 2.96], ["Se", 2.98, -0.03, -0.03], ["Se", -3.0, -0.03, -0.03], ["Se", -0.01, -3.02, -0.03], ["Se", -0.01, -0.04, -3.02], ["Pb", -0.01, 3.01, 3.01], ["Pb", 3.02, 3.01, -0.02], ["Pb", -3.04, -0.03, 3.01], ["Pb", -3.04, 3.01, -0.02], ["Pb", -0.01, 3.0, -3.05], ["Pb", 3.04, -0.03, 3.02], ["Pb", 3.02, -0.03, -3.05], ["Pb", -0.01, -3.07, 3.01], ["Pb", 3.02, -3.07, -0.02], ["Pb", -3.03, -3.07, -0.02]]}}}, "notes": {"on all the methods": ["Charges from +1 to −1 were calculated, in a supercell of 54 atoms whose images lie 13.0 Å apart. There, at one mean-value k-point, away from Γ, VASP relaxed 14 defect structures with PBEsol, and then, with r²SCAN+rVV10, the best at each charge that the defect held. A relaxation stops, often at its first step in the second functional, once it is predicted to gain under 4 meV more in the first or 8 meV in the second (16 after its first step), and that gain is counted. One that runs out of steps may have up to 50 meV left. The size correction (after Kumagai and Oba) uses a static permittivity of over 200. Of the structures in PBEsol, 4 began from random distortions, at a charge of −1. Where PBEsol left other forms near the best there, the lowest few were relaxed in r²SCAN+rVV10 too. That stage found no clearly lower state that is counted. Since the first supercell's size can decide between close structures, one more of them, at a charge of −1, was relaxed in r²SCAN+rVV10 in a larger one too. No clearly lower state came of that.", "Only the nearest neighbours are listed, so longer bonds may be left out.", "Every value leaves out spin–orbit coupling, which in r²SCAN+rVV10 narrows the host's gap by 0.54 eV (95%).", "The host was relaxed with its symmetry kept. On a coarser k-mesh that both codes took, VASP's gap with the supercell's PAW files differs from our DFT code's in HSE06 by +0.020 eV (+2.7%), and in DD-RSH-CAM by +0.061 eV (+11.4%). The conduction-band bottom is set by our DFT code's gap, so depths below it from VASP's cells would change by as much against VASP's own.", "DD-RSH-CAM's share of exact exchange comes from the electronic permittivity in r²SCAN, and wasn't made self-consistent. Fitted to the screening in the random-phase approximation on r²SCAN's bands, its inverse range is 1.19 Å⁻¹.", "Spin–orbit coupling closes the host's gap in r²SCAN, or nearly does, and may invert its bands, so that gap's change may understate how far the edges move.", "The search can still miss a lower structure. In 91 settled defects of a random sample, twelve further random starting structures at each charge that they held lowered the least energy at some Fermi level by over 0.1 eV in 11, in r²SCAN's first supercell. The median of those falls was 0.4 eV (17% of the gap), and the largest 1.9 eV. Counting unstable charges too, 27 of 424 states fell by over 0.1 eV. This record's values include no such further random structures.", "To scale any error here, 0.1 eV is 14% of this crystal's gap in HSE06. The tests and other runs of ours that the methods' notes cite mostly used earlier builds of the programs."], "on r²SCAN+rVV10": ["Aligned by the mean electrostatic potential, HSE06's valence-band top lies 0.12 eV below r²SCAN+rVV10's, and its conduction-band bottom 0.03 eV above r²SCAN+rVV10's, whose gap is 0.57 eV with the supercell's settings. Unless it is said below, a deep level stays put while those edges move, so its depth changes by that edge's shift.", "With r²SCAN+rVV10, VASP also relaxed the states that are stable or nearly so in a larger supercell, of 128 atoms whose images lie 17.4 Å apart, and corrected them likewise. That changed their energies by +0.07 eV at −1. In that cell they and the perfect crystal were last relaxed with four k-points in place of one, which by itself changed their energies by up to 0.02 eV. The results include those changes, while the structures are the first cell's. Any other charge takes the change of the nearest one that was repeated. Counting from the valence-band top, the first cell alone gave (0/−1) shallow, under 0.01 eV from the valence-band top by a hydrogen-like model.", "The level (0/−1) is shallow: no deeper state of its hole was found by a search that began in PBEsol, and a hydrogen-like model with a calculated band mass of 0.15 free-electron masses binds it by under 0.01 eV.", "At a charge of −1, it has 6 Se at 2.93 to 3.02 Å, where Pb had 6 Se at 3.07 Å.", "With the Fermi level at the valence-band top, the formation energy is 1.47 eV at a charge of +1. By these runs that charge is never stable, and in a larger cell the defect may not keep it.", "With the Fermi level less than 0.44 eV below the conduction-band bottom its energy is below zero, so it would form until it had pushed the Fermi level back.", "The chemical potentials rest on energies at 0 K in r²SCAN+rVV10, by our DFT code, of the elements, the host and any competing phases, each relaxed within its symmetry and searched for lower magnetic states in small cells. Those phases were picked from lists of known and predicted crystals by earlier calculations and learned potentials' estimates, so one may have been missed. Unmeasured cells that seem to be only the host with a little of the guest weren't counted."], "on HSE06": ["Our DFT code then relaxed the perfect cell and three of the defect's structures in HSE06, on the same lattice but without dispersion forces. The perfect cell's atoms hardly moved. The valence-band top is the perfect cell's highest level, moved by HSE06's step from its k-point to the true top, and the gap of 0.7 eV is HSE06's by our DFT code.", "At each structure's end our DFT code searched for a lower electronic state, with the net spin free. The atoms were held in that search, so it can miss a state that is lower only once they have moved. For the states that count it found none more than 0.03 eV lower.", "With r²SCAN+rVV10, VASP also relaxed the states that are stable or nearly so in a larger supercell, of 128 atoms whose images lie 17.4 Å apart, and corrected them likewise. That changed their energies by +0.07 eV at −1. In that cell they and the perfect crystal were last relaxed with four k-points in place of one, which by itself changed their energies by up to 0.02 eV. HSE06 wasn't run in that cell, and its energies at those charges are given the same changes. Any other charge takes the change of the nearest one that was repeated.", "As the Fermi level rises through the gap, the defect's charge goes from 0 to −1. (0/−1) is shallow: no deeper state of its hole was found, and a hydrogen-like model with a calculated band mass of 0.15 free-electron masses binds it by under 0.01 eV. No positive state was found to be stable in the gap (though the crossing (+1/−1) lies only 0.48 eV inside the valence band).", "Counting from the valence-band top, the study from r²SCAN+rVV10's energies, in the same gap, has (0/−1) shallow, under 0.01 eV from the valence-band top by a hydrogen-like model.", "At a charge of −1, it has 6 Se at 2.94 to 3.04 Å, where Pb had 6 Se at 3.07 Å.", "In HSE06 some of the charge is in a band at a charge of 0, so that state is left out.", "The defect's own relaxation in HSE06 gained 0.02 eV at +1 and 0.00 eV at −1.", "These further numbers aren't settled. A state at a charge of 0 isn't counted, since some of the charge is in a band. If it is counted, then by HSE06's own states, at +1, 0 and −1, (0/−1) lies 0.27 eV inside the valence band. The energy of so spread a hole depends on the cell. At its one k-point, the perfect crystal's highest filled level lies 0.39 eV below the valence-band top, and the hole gains up to 0.08 eV by exchange with itself.", "A shallow level's depth isn't the hybrid's own, since the model takes the mass and permittivity that the study in r²SCAN used."], "on DD-RSH-CAM": ["Our DFT code then relaxed the perfect cell and three of the defect's structures in DD-RSH-CAM, on the same lattice but without dispersion forces. The perfect cell's atoms hardly moved. The valence-band top is the perfect cell's highest level, moved by DD-RSH-CAM's step from its k-point to the true top, and the gap of 0.5 eV is DD-RSH-CAM's by our DFT code. DD-RSH-CAM's share of exact exchange falls from 100% at short range to 6% at long range, which is the inverse of the crystal's electronic permittivity, and is half way between at 0.4 Å.", "At each structure's end our DFT code searched for a lower electronic state, with the net spin free. The atoms were held in that search, so it can miss a state that is lower only once they have moved. For the states that count it found none more than 0.03 eV lower.", "With r²SCAN+rVV10, VASP also relaxed the states that are stable or nearly so in a larger supercell, of 128 atoms whose images lie 17.4 Å apart, and corrected them likewise. That changed their energies by +0.07 eV at −1. In that cell they and the perfect crystal were last relaxed with four k-points in place of one, which by itself changed their energies by up to 0.02 eV. DD-RSH-CAM wasn't run in that cell, and its energies at those charges are given the same changes. Any other charge takes the change of the nearest one that was repeated.", "As the Fermi level rises through the gap, the defect's charge goes from 0 to −1. (0/−1) is shallow: no deeper state of its hole was found, and a hydrogen-like model with a calculated band mass of 0.15 free-electron masses binds it by under 0.01 eV. No positive state was found to be stable in the gap.", "Counting from the valence-band top, the study from r²SCAN+rVV10's energies, in HSE06's gap of 0.7 eV, has (0/−1) shallow, under 0.01 eV from the valence-band top by a hydrogen-like model.", "At a charge of −1, it has 6 Se at 2.93 to 3.03 Å, where Pb had 6 Se at 3.07 Å.", "In DD-RSH-CAM some of the charge is in a band at a charge of 0, so that state is left out.", "The defect's own relaxation in DD-RSH-CAM gained 0.01 eV at +1 and 0.00 eV at −1.", "These further numbers aren't settled. A state at a charge of 0 isn't counted, since some of the charge is in a band. If it is counted, then by DD-RSH-CAM's own states, at +1, 0 and −1, (0/−1) lies 0.28 eV inside the valence band. The energy of so spread a hole depends on the cell. At its one k-point, the perfect crystal's highest filled level lies 0.41 eV below the valence-band top, and the hole gains up to 0.10 eV by exchange with itself.", "A shallow level's depth isn't the hybrid's own, since the model takes the mass and permittivity that the study in r²SCAN used."]}, "run_times": ["HSE06 single point, with a search for lower states, in our DFT code (54 atoms): 208 s on 8 vCPUs (AMD EPYC).", "HSE06 relaxation, with a search for lower states, in our DFT code, 4 runs (54 atoms): 107 to 821 s each on 8 vCPUs (AMD EPYC, Intel Xeon).", "HSE06 band edges of the host in our DFT code (2 atoms): 6 s on 16 vCPUs (AMD EPYC).", "DD-RSH-CAM single point, with a search for lower states, in our DFT code (54 atoms): 393 s on 8 vCPUs (AMD EPYC).", "DD-RSH-CAM relaxation, with a search for lower states, in our DFT code, 4 runs (54 atoms): 129 to 2,033 s each on 8 vCPUs (AMD EPYC, Intel Xeon).", "DD-RSH-CAM band edges of the host in our DFT code (2 atoms): 6 s on 16 vCPUs (AMD EPYC).", "HSE06 single point of a reference in our DFT code, 2 runs (1 atoms): 7 to 15 s each on 8 vCPUs (AMD EPYC).", "r²SCAN+rVV10 single point, with a search for lower states, in our DFT code, 2 runs (54 atoms): 60 to 77 s each on 8 vCPUs (AMD EPYC, Intel Xeon).", "r²SCAN+rVV10 single point of a reference in our DFT code, 2 runs (1 atoms): 4 to 7 s each on 8 vCPUs (AMD EPYC, Intel Xeon)."]}